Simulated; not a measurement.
{"formula": "AgP3O8", "space_group": "C2/m", "property": "band gap", "method": {"name": "HSE06, without phonons or spin–orbit coupling, but for the values that name the coupling", "program": "dft", "known_error": "In our tests on crystals other than halides to which it gave 4 to 6 eV, HSE06 missed 14 measured band gaps by 0.4 eV on average, nearly always too narrow, and 28 edges of absorption by as much, either way."}, "notes": ["HSE06's band edges were sought on its k-mesh, at points where the ground state's bands lie at or near their edges, and where its own levels pointed to a narrower gap. So a place that symmetry doesn't fix is usually taken from those bands, and is only rough.", "Coordinates of k are in the reciprocal axes of the conventional cell."], "structure": {"cell": {"a": 7.595, "b": 4.857, "c": 7.734, "beta": 86.93}, "sites": [["Ag", "2a", 0, 0, 0], ["P", "2c", 0, 0, 0.5], ["P", "4i", 0.3412, 0, 0.689], ["O", "4i", 0.2129, 0, 0.5398], ["O", "4i", 0.2663, 0, 0.8689], ["O", "8j", 0.0369, 0.2436, 0.3437]], "relaxed_in": "r²SCAN", "starting_structure": "a calculated one from the Open Quantum Materials Database"}, "values": {"band_gap_eV": 4.91, "gap_type": "indirect", "valence_top_at": "near k = (0.02, 0.34, −0.49)", "conduction_bottom_at": "Γ", "least_direct_gap_eV": 4.95, "least_direct_gap_at": "Γ", "band_gap_with_spin_orbit_eV": 4.85}, "ground_state": {"method": "r²SCAN", "program": "dft", "energy_above_hull_meV_per_atom": 42, "band_gap_eV": 3.53, "magnetic_order": "none"}, "notes_on_the_results": {"notes": ["The gap with spin–orbit coupling is HSE06's, less the 0.06 eV that the coupling takes from the gap in r²SCAN on this structure."]}, "run_times": {"this_property": ["HSE06 single point with band energies (12 atoms, 32 k-points, bands at 1 k-point): 9 s on 16 vCPUs (AMD EPYC).", "r²SCAN+SOC single point with band energies (12 atoms, 64 k-points, with a search for the band edges over many further k-points): 14 s on 16 vCPUs (AMD EPYC).", "Together these used 6.1 vCPU-minutes.", "Of these, the runs added for a study of the band edges with spin–orbit coupling (methods run: r²SCAN+SOC) used 3.7 vCPU-minutes.", "A calculation may also rest on runs that weren't added for it."]}}